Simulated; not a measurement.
{"formula": "Sc4GaSiN2", "space_group": "P-6m2", "property": "Bader charges", "method": {"name": "r²SCAN, with Bader's analysis of the density", "program": "our DFT code", "known_error": "In our tests on over 100 crystals, our DFT code's and VASP's mean charges of an element differed by 0.01 e in the median, and by about 0.3 e at most, in perchlorates, where our DFT code's match a calculation with all the electrons."}, "notes": ["A Bader charge is not an oxidation state: in a salt it's usually smaller, and in an alloy it also counts how the atoms share the space.", "Our own script averages the atoms' charges, and gives any maximum of the density on a bond between two like atoms of a non-metal or metalloid to those atoms.", "Electrons between the atoms, as in an electride, count as an atom's unless the density has a maximum there."], "values": {"mean_charges_e": {"Sc": 1.63, "Ga": -1.26, "Si": -1.31, "N": -1.98}, "mean_basin_volumes_Å3": {"Sc": 10.3, "Ga": 27.1, "Si": 25.5, "N": 14.5}}, "structure": {"cell": {"a": 3.22, "c": 13.701}, "sites": [["Sc", "2g", 0, 0, 0.3453], ["Sc", "2h", "1/3", "2/3", 0.1659], ["Ga", "1a", 0, 0, 0], ["Si", "1d", "1/3", "2/3", 0.5], ["N", "2i", "2/3", "1/3", 0.2551]], "relaxed_in": "r²SCAN", "starting_structure": "a calculated one from the Open Quantum Materials Database"}, "ground_state": {"method": "r²SCAN", "program": "our DFT code", "energy_above_hull_meV_per_atom": 137, "magnetic_order": "none"}, "run_times": {"this_property": ["Our DFT code, r²SCAN single point with Bader charges (8 atoms, 900 k-points): 17 s on 4 vCPUs (AMD EPYC)."]}}